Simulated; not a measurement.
{"formula": "Er2Si2O7", "space_group": "C2/m", "property": "vacancy", "of": {"defect": "Er vacancy", "charge": 0}, "method": {"name": "r²SCAN supercell, relaxed in a fixed cell", "program": "our DFT code", "known_error": "In 25 pure metals the vacancy's energy was 0.3 eV from the measured one on average and up to 1.1 eV off, and five vacancies other than O's in compounds with a gap were 0.2 to 1.1 eV too low; no alloy or metallic compound was checked, and of magnetic compounds only two oxides, whose O vacancies were 0.3 and 0.9 eV too high."}, "notes": ["Only the neutral defect was calculated, though in a crystal with a gap a charged one may cost less.", "The remaining notes are on the crystal's structure and ground state.", "Er is calculated as trivalent, with its 4f electrons held in the core, so their moment and levels are left out. Its PAW file is pslibrary's, regenerated with an added f projector that was set by agreement with VASP.", "The gap in r²SCAN is usually too narrow, but the 4f levels that are left out, above all Pr's and Tb's, can really lie inside a wide gap, and make the real one narrower still."], "structure": {"cell": {"a": 6.809, "b": 8.89, "c": 4.724, "beta": 101.92}, "sites": [["Er", "4g", 0, 0.3069, 0], ["Si", "4i", 0.2195, 0, 0.4122], ["O", "2c", 0, 0, 0.5], ["O", "4i", 0.3826, 0, 0.7155], ["O", "8j", 0.2366, 0.1505, 0.2209]], "relaxed_in": "r²SCAN", "starting_structure": "a calculated one from the Materials Project"}, "values": {"formation_energy_with_its_atom_put_in_its_element_eV": null, "element_as": null, "change_of_net_moment_without_4f_moments_muB": null}, "ground_state": {"method": "r²SCAN", "program": "our DFT code", "energy_above_hull_meV_per_atom": 0, "magnetic_order_without_4f_moments": "none"}, "notes_on_the_results": {"notes": ["Its energy isn't settled. Of the 42 atoms over 5.1 Å away, it moves 1 by more than the 0.5 Å that is allowed. The largest such move is O's 0.66 Å, so the supercell may be too small for it, or the crystal unstable. With the atom put back, the supercell doesn't return to the crystal's state, but stays 3.19 eV above it. In a supercell of 88 atoms that repeats every 10.4 Å, the calculation gave 15.75 eV for the vacancy, against hcp Er (space group P6_3/mmc; taken without spin, though weak 5d moments would lower that metal by about 20 meV per atom in r²SCAN with 4f frozen). Relaxed again without the vacancy, the supercell stays 3.19 eV above the undistorted crystal, so the vacancy is set against the undistorted one, with only 0.05 eV taken off for that. The cell's net moment changed by 1.00 μB. A lone vacancy's energy in this crystal may be very different, so nothing here counts as a value. A learned potential (PET-OMat) gave DFT its first guess. Seven further starting structures for DFT had a new bond between two of the vacancy's anions, or one anion moved into the empty site. One of the second kind gave the lowest form."]}, "run_times": {"this_property": ["The learned potential PET-OMat, relaxations of a supercell with a vacancy (87 atoms, 1 defect position): 90 s on 16 vCPUs (AMD EPYC).", "Our DFT code, r²SCAN relaxation in a fixed cell, 19 runs (9 k-points): from 25 s (87 atoms, 8 steps) to 8.2 min (87 atoms, spin-polarised, 15 steps) on 16 vCPUs, summing to 44 min.", "Our DFT code, r²SCAN single point, 30 runs: from 21 s to 2.8 min (both of those: 87 atoms, 9 k-points, spin-polarised) on 16 vCPUs, summing to 33 min.", "Our DFT code, r²SCAN single point, 2 runs (11 atoms): 4 s (72 k-points) and 5 s (128 k-points) on 4 vCPUs.", "Together these used 21 vCPU-hours.", "Its runs, timed or not, include those on the perfect crystal, but not any shared ones behind its element's energy."]}}